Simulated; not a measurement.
{"series": "Capture at the levels of C_i–H_i in diamond", "what_changes": "the charge", "about": "These values are gathered from the members' own records, and the series may have further members that aren't given here. A pair of members is compared in the methods that have both. The methods disagree on it if two put it in opposite orders, each by more than any stated margin, and it's otherwise too close to tell if one is within that margin. Signs are counted likewise. A percentage is null where the mean size is within the margin. Agreement between methods doesn't show that they're right.", "quantities": [{"quantity": "the level above the valence band, in eV", "methods_and_checks": ["DFT, in supercells of 120 to 224 sites, with the screened hybrid HSE06, r²SCAN with 1/ε∞ of exact exchange (DD-r²SCAN), the middle-range hybrid HISS and plain r²SCAN. Each has its own band edges and its own curves, along the line between the two charges' minima. A small v is a vacancy. HSE06's levels passed their lab check, missing 55 measured ones, mostly in Si, Ge and GaN, by 0.13 eV on average (10% of the gap), while HISS's and r²SCAN's failed it. HSE06's differences within a host missed by 0.14 eV, nearly their own mean size, its only three in oxides were about 0.4 eV too shallow, and no gate oxide or silicon nitride was checked."], "members": [{"member": "(+1/0)", "HSE06": 1.09, "DD-r²SCAN": 1.1, "HISS": 1.3, "r²SCAN": 0.58}, {"member": "(0/-1)", "HSE06": 4.24, "DD-r²SCAN": 4.48, "HISS": 4.81, "r²SCAN": 3.7}], "agreement": {"margin": 0.03, "all methods": {"on_each_member's_sign": {"agree": 2, "disagree": 0}, "on_each_pair's_order": {"agree": 1, "disagree": 0}}, "DD-r²SCAN against HSE06": {"on_each_member's_sign": {"agree": 2, "disagree": 0}, "on_each_pair's_order": {"agree": 1, "disagree": 0}, "mean_difference": 0.125, "mean_absolute_difference_as_percent_of_the_mean_size": 4.7, "mean_absolute_difference_in_changes_between_members_as_percent_of_their_mean_size": 7.3}, "HISS against HSE06": {"on_each_member's_sign": {"agree": 2, "disagree": 0}, "on_each_pair's_order": {"agree": 1, "disagree": 0}, "mean_difference": 0.39, "mean_absolute_difference_as_percent_of_the_mean_size": 14.6, "mean_absolute_difference_in_changes_between_members_as_percent_of_their_mean_size": 11.4}, "r²SCAN against HSE06": {"on_each_member's_sign": {"agree": 2, "disagree": 0}, "on_each_pair's_order": {"agree": 1, "disagree": 0}, "mean_difference": -0.525, "mean_absolute_difference_as_percent_of_the_mean_size": 19.7, "mean_absolute_difference_in_changes_between_members_as_percent_of_their_mean_size": 1.0}}}, {"quantity": "the mean of the two charges' relaxation energies, in eV", "methods_and_checks": ["DFT, in supercells of 120 to 224 sites, with the screened hybrid HSE06, r²SCAN with 1/ε∞ of exact exchange (DD-r²SCAN), the middle-range hybrid HISS and plain r²SCAN. Each has its own band edges and its own curves, along the line between the two charges' minima. A small v is a vacancy. These missed their lab check: 20 in HSE06, mostly in GaN, were too large by 0.17 eV on average (53% of their mean), as an offset and not a factor, though changes within a host were good to 28%."], "members": [{"member": "(+1/0)", "HSE06": 0.11, "DD-r²SCAN": 0.11, "HISS": 0.11, "r²SCAN": 0.11}, {"member": "(0/-1)", "HSE06": 0.06, "DD-r²SCAN": 0.06, "HISS": 0.06, "r²SCAN": 0.06}], "agreement": {"margin": 0.03, "all methods": {"on_each_member's_sign": {"agree": 2, "disagree": 0}, "on_each_pair's_order": {"agree": 1, "disagree": 0}}, "DD-r²SCAN against HSE06": {"on_each_member's_sign": {"agree": 2, "disagree": 0}, "on_each_pair's_order": {"agree": 1, "disagree": 0}, "mean_difference": 0.0, "mean_absolute_difference_as_percent_of_the_mean_size": 0.0, "mean_absolute_difference_in_changes_between_members_as_percent_of_their_mean_size": 0.0}, "HISS against HSE06": {"on_each_member's_sign": {"agree": 2, "disagree": 0}, "on_each_pair's_order": {"agree": 1, "disagree": 0}, "mean_difference": 0.0, "mean_absolute_difference_as_percent_of_the_mean_size": 0.0, "mean_absolute_difference_in_changes_between_members_as_percent_of_their_mean_size": 0.0}, "r²SCAN against HSE06": {"on_each_member's_sign": {"agree": 2, "disagree": 0}, "on_each_pair's_order": {"agree": 1, "disagree": 0}, "mean_difference": 0.0, "mean_absolute_difference_as_percent_of_the_mean_size": 0.0, "mean_absolute_difference_in_changes_between_members_as_percent_of_their_mean_size": 0.0}}}]}